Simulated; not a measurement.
{"material": "amorphous Hf₀.₆Si₀.₄O₂ on monolayer WSe₂", "family": "amorphous insulators on monolayer channels", "design": {"channel": "WSe2", "host": "Hf", "guest": "Si", "share": 0.4, "nitrogen": 0}, "what": "one periodic stack of amorphous Hf₀.₆Si₀.₄O₂ and monolayer WSe₂, with two interfaces", "formula": "Hf25W12H8O88Se24Si17", "method": "A stack is periodic, with one perfect trigonal prismatic sheet of 12 formula units between the two faces of a film of the insulator. The film was melted and quenched alone by the learned potential PET-MAD, with every mass set to 25 u, and four hydrogens on each face, which extra anions balance (two H₂O in an oxide). Restraints kept it within 21 Å, the anions apart, and each hydrogen on an anion near its face. That potential, with D3's dispersion, laid the sheet on the film and set the stack's height. Then r²SCAN+rVV10 relaxed its atoms for up to about eight steps at Γ, and r²SCAN at one other k-point lined up the sheet and the film's middle by the potentials at their atoms. The insulator's edges are medians over 6 cells of the glass alone, which PET-MAD quenched and r²SCAN relaxed. They are from PBE0 with 1/ε∞ of exact exchange, in one snapshot of PET-MAD's zero-point and 300 K vibrations. The sheet is cut from the 2H crystal, as r²SCAN+rVV10 relaxes that. Its edges are the free sheet's in HSE06, each moved as spin–orbit coupling moves r²SCAN's. The code is our DFT code, but for the crystal, the spin–orbit shifts and the glass's ε∞, which are VASP's.", "check_against_measurements": {"summary": "This method failed its check, against 20 barriers for holes by photoemission on MoS₂ and WS₂ of one or more layers. A change of insulator was 1.31 eV off (root mean square), where 0.5 was allowed and predicting no change gives 1.28. The values were 1.0 eV off, and the worst, one each of TiO₂ and ZnO, 2.5 eV. Three changes of channel on silica were 0.95 eV off, against 0.57. Six conduction edges by internal photoemission were from 0.4 eV too low to 1.4 eV too high. These figures are from before hydrogen was tethered to the anions in the melt. The channel's gap, which the barrier for electrons subtracts, is unchecked, as are the density, the permittivity and the bonds.", "properties": {}}, "caveats": ["The barriers rest on the dipoles of the film's faces, which the potential and the assumed amount of hydrogen set, and the standard errors leave that out. The potential feels no long-range field, and nothing keeps a film unpolarised. So a stack's barriers are for the film's middle, between faces whose own can differ by 2 eV. An insulator that is grown on a sheet may meet it quite differently, and its screening of the sheet's gap isn't included.", "A stack has a gap if r²SCAN gives it over 0.3 eV at its one k-point. The others are averaged in, and the mean is unsound if they are the majority.", "By our own rule, a cell is partly crystallised if its cations' strongest Bragg peak is over half a perfect crystal's. Glassy ones have 0.15 to 0.4 of it, and some lie between.", "The hybrid's gaps of these glasses can miss those of real films by about 2 eV either way. Silica's is 9.9 eV against a measured 8.9 (Afanas'ev and Stesmans, 2000).", "The quick quench leaves defects in some films, such as molecules of water, or silicon with under four anions."], "this_stack": {"electron_barrier_ev": 1.817, "hole_barrier_ev": 3.795, "r2scan_gap_at_one_k_point_ev": 2.293}, "mean_of_all_stacks": {"electron_barrier_ev": 1.664, "hole_barrier_ev": 3.944, "percent_with_a_gap": 100.0}, "partly_crystallised": false, "strongest_bragg_peak_of_the_cations": 0.334, "closest_pair_across_without_hydrogen": {"atoms": "Se–O", "angstrom": 3.19}, "hydrogens_on_no_anion": 0, "oxygens_with_two_or_more_hydrogens": 0, "silicons_with_under_four_anions": 0, "quench_ps": 13.8, "structure_from_learned_potential": {"lattice_angstrom": [[11.424, 0.0, 0.0], [-5.712, 9.894, 0.0], [0.0, 0.0, 26.734]], "sites_fractional": [["W", 0.1544, 0.6719, 0.0635], ["Se", 0.8224, 0.3401, 0.0016], ["Se", 0.8235, 0.3403, 0.1263], ["W", 0.3213, 0.0067, 0.0642], ["Se", 0.9887, 0.6733, 0.0015], ["Se", 0.9894, 0.6734, 0.1262], ["W", 0.1554, 0.1736, 0.0636], ["Se", 0.8226, 0.8399, 0.0015], ["Se", 0.8228, 0.8405, 0.1265], ["W", 0.322, 0.5071, 0.0634], ["Se", 0.9892, 0.1735, 0.0013], ["Se", 0.9894, 0.1739, 0.126], ["W", 0.4899, 0.8401, 0.0637], ["Se", 0.1557, 0.5067, 0.0009], ["Se", 0.1557, 0.5063, 0.126], ["W", 0.4891, 0.3418, 0.0642], ["Se", 0.156, 0.0065, 0.0016], ["Se", 0.1556, 0.0076, 0.1263], ["W", 0.6562, 0.674, 0.0641], ["Se", 0.323, 0.3405, 0.0013], ["Se", 0.3212, 0.3408, 0.1255], ["W", 0.823, 0.0068, 0.0639], ["Se", 0.4897, 0.6738, 0.0014], ["Se", 0.4887, 0.6734, 0.126], ["W", 0.6574, 0.1739, 0.0643], ["Se", 0.3227, 0.8407, 0.002], ["Se", 0.3211, 0.8387, 0.1248], ["W", 0.823, 0.5069, 0.064], ["Se", 0.4892, 0.1745, 0.0034], ["Se", 0.4893, 0.1738, 0.126], ["W", 0.989, 0.84, 0.064], ["Se", 0.6561, 0.5071, 0.0019], ["Se", 0.656, 0.5071, 0.1263], ["W", 0.9896, 0.3404, 0.0636], ["Se", 0.6562, 0.0071, 0.0018], ["Se", 0.6562, 0.0067, 0.1259], ["O", 0.1307, 0.0061, 0.5879], ["Hf", 0.2316, 0.4401, 0.7988], ["O", 0.8447, 0.864, 0.7023], ["O", 0.2616, 0.756, 0.4465], ["Hf", 0.3498, 0.6359, 0.4407], ["O", 0.7147, 0.9477, 0.6396], ["Si", 0.7919, 0.4116, 0.8056], ["O", 0.2983, 0.4433, 0.4068], ["O", 0.8009, 0.5771, 0.3545], ["O", 0.8497, 0.122, 0.5618], ["O", 0.4588, 0.9553, 0.2306], ["O", 0.2182, 0.7229, 0.5454], ["O", 0.6124, 0.3516, 0.6618], ["O", 0.1242, 0.4733, 0.748], ["Hf", 0.8489, 0.0061, 0.3084], ["Hf", 0.3486, 0.9035, 0.571], ["Hf", 0.7856, 0.4326, 0.3962], ["O", 0.0122, 0.1319, 0.6314], ["Si", 0.6541, 0.5078, 0.6514], ["O", 0.7104, 0.7882, 0.8169], ["O", 0.8209, 0.9711, 0.4822], ["O", 0.4094, 0.4655, 0.7846], ["O", 0.5255, 0.7649, 0.4877], ["O", 0.6237, 0.9849, 0.4321], ["O", 0.6728, 0.019, 0.3243], ["Hf", 0.3404, 0.4537, 0.6178], ["Hf", 0.6844, 0.1317, 0.7546], ["O", 0.2506, 0.6145, 0.3692], ["O", 0.2698, 0.3291, 0.5531], ["O", 0.9016, 0.8673, 0.306], ["Hf", 0.556, 0.058, 0.3787], ["O", 0.3497, 0.8126, 0.8881], ["Si", 0.1121, 0.2339, 0.3044], ["O", 0.9894, 0.1565, 0.2656], ["Si", 0.8911, 0.7527, 0.6966], ["O", 0.3664, 0.234, 0.4861], ["Si", 0.6161, 0.8429, 0.7933], ["O", 0.215, 0.4819, 0.6567], ["O", 0.7452, 0.5674, 0.5991], ["Si", 0.8367, 0.6415, 0.4665], ["Hf", 0.7231, 0.363, 0.5348], ["O", 0.4445, 0.1148, 0.6116], ["O", 0.7129, 0.9073, 0.2491], ["O", 0.4631, 0.7491, 0.8122], ["O", 0.1422, 0.0167, 0.6821], ["Hf", 0.5254, 0.8729, 0.2777], ["Si", 0.5909, 0.2123, 0.6371], ["O", 0.4246, 0.6254, 0.5766], ["Hf", 0.352, 0.1966, 0.5639], ["O", 0.2387, 0.8725, 0.6324], ["Si", 0.0845, 0.4656, 0.6874], ["O", 0.7168, 0.2481, 0.5976], ["O", 0.1827, 0.396, 0.3155], ["O", 0.9233, 0.4773, 0.5307], ["O", 0.2079, 0.1763, 0.4162], ["O", 0.9771, 0.7818, 0.6447], ["O", 0.839, 0.8477, 0.581], ["Si", 0.7827, 0.6965, 0.5635], ["O", 0.9539, 0.3328, 0.6666], ["O", 0.5192, 0.5169, 0.6487], ["O", 0.0383, 0.9995, 0.7894], ["O", 0.3058, 0.1764, 0.7692], ["O", 0.7578, 0.6042, 0.6936], ["O", 0.0478, 0.2578, 0.4494], ["O", 0.3084, 0.0121, 0.523], ["O", 0.2843, 0.2537, 0.6388], ["O", 0.643, 0.2521, 0.3792], ["O", 0.1454, 0.2506, 0.8169], ["O", 0.483, 0.2849, 0.8611], ["Si", 0.7431, 0.922, 0.6961], ["Hf", 0.9704, 0.0326, 0.5619], ["O", 0.2409, 0.5654, 0.8505], ["O", 0.9421, 0.4141, 0.3836], ["O", 0.988, 0.7644, 0.7425], ["Hf", 0.93, 0.7758, 0.3633], ["O", 0.0608, 0.5936, 0.6887], ["Si", 0.5727, 0.2109, 0.8545], ["Si", 0.3886, 0.2707, 0.2905], ["Hf", 0.0689, 0.651, 0.76], ["O", 0.7327, 0.3279, 0.859], ["Si", 0.3239, 0.7264, 0.8373], ["O", 0.2244, 0.19, 0.2965], ["Hf", 0.2474, 0.7962, 0.3746], ["O", 0.89, 0.7017, 0.5216], ["O", 0.4464, 0.6772, 0.282], ["O", 0.361, 0.0027, 0.4057], ["O", 0.6477, 0.6517, 0.5299], ["Hf", 0.0852, 0.613, 0.4961], ["Si", 0.1535, 0.1506, 0.775], ["O", 0.7839, 0.724, 0.4329], ["O", 0.5313, 0.0866, 0.8937], ["O", 0.8149, 0.082, 0.7149], ["O", 0.0575, 0.9209, 0.4195], ["Hf", 0.8225, 0.1556, 0.6385], ["Si", 0.1412, 0.155, 0.6678], ["Si", 0.5026, 0.6409, 0.5263], ["O", 0.4054, 0.5211, 0.4875], ["O", 0.1289, 0.2128, 0.7217], ["O", 0.5455, 0.1565, 0.7966], ["Hf", 0.2512, 0.048, 0.4527], ["O", 0.5383, 0.9574, 0.5532], ["O", 0.45, 0.4127, 0.32], ["Hf", 0.9979, 0.067, 0.4292], ["O", 0.6118, 0.8347, 0.7314], ["Si", 0.1251, 0.914, 0.6367], ["O", 0.0167, 0.1782, 0.3568], ["O", 0.6744, 0.433, 0.7808], ["O", 0.2405, 0.7574, 0.7951], ["O", 0.8215, 0.3125, 0.77], ["O", 0.4413, 0.1653, 0.3067], ["O", 0.1554, 0.502, 0.4645], ["O", 0.9673, 0.6444, 0.4398], ["O", 0.0906, 0.7735, 0.3402], ["O", 0.6974, 0.2166, 0.4908], ["Hf", 0.6942, 0.0505, 0.5108], ["Hf", 0.2519, 0.3197, 0.4751], ["Hf", 0.0944, 0.388, 0.3915], ["O", 0.5434, 0.3358, 0.559], ["O", 0.9355, 0.5464, 0.8114], ["O", 0.6698, 0.0001, 0.8055], ["Hf", 0.6796, 0.831, 0.4315], ["O", 0.6346, 0.1374, 0.6793], ["O", 0.5139, 0.6931, 0.3896], ["Hf", 0.4746, 0.3377, 0.7915], ["O", 0.0925, 0.0887, 0.5001], ["O", 0.8287, 0.943, 0.3835], ["O", 0.4176, 0.2976, 0.2304], ["O", 0.7272, 0.478, 0.466], ["O", 0.418, 0.8893, 0.335], ["Hf", 0.3867, 0.5426, 0.3363], ["H", 0.398, 0.9242, 0.2024], ["H", 0.5036, 0.3725, 0.2209], ["H", 0.7305, 0.8523, 0.2264], ["H", 0.4324, 0.1067, 0.279], ["H", 0.4136, 0.9092, 0.8864], ["H", 0.8063, 0.8515, 0.8171], ["H", 0.0355, 0.9237, 0.7717], ["H", 0.515, 0.107, 0.9271]]}, "structure_after_r2scan": {"lattice_angstrom": [[11.424, 0.0, 0.0], [-5.712, 9.894, 0.0], [0.0, 0.0, 26.734]], "sites_fractional": [["W", 0.075, 0.594, 0.0618], ["Se", 0.7419, 0.2608, 0.9993], ["Se", 0.7419, 0.2607, 0.1246], ["W", 0.2396, 0.9252, 0.0621], ["Se", 0.9084, 0.5939, 0.9992], ["Se", 0.9085, 0.594, 0.1243], ["W", 0.0753, 0.0944, 0.0617], ["Se", 0.7418, 0.7608, 0.9991], ["Se", 0.7416, 0.7611, 0.1242], ["W", 0.2413, 0.4272, 0.0616], ["Se", 0.9087, 0.0946, 0.9991], ["Se", 0.9086, 0.0941, 0.1242], ["W", 0.408, 0.7605, 0.0615], ["Se", 0.0745, 0.4274, 0.9991], ["Se", 0.075, 0.4272, 0.1243], ["W", 0.4075, 0.2623, 0.0621], ["Se", 0.0745, 0.9269, 0.9993], ["Se", 0.0742, 0.9273, 0.1245], ["W", 0.5748, 0.5948, 0.0615], ["Se", 0.2416, 0.2611, 0.999], ["Se", 0.2405, 0.261, 0.1245], ["W", 0.7422, 0.9276, 0.0615], ["Se", 0.408, 0.5943, 0.9988], ["Se", 0.4079, 0.5939, 0.1241], ["W", 0.5761, 0.0942, 0.062], ["Se", 0.241, 0.7601, 0.9991], ["Se", 0.2416, 0.7599, 0.1245], ["W", 0.7421, 0.4272, 0.0618], ["Se", 0.4066, 0.0939, 0.001], ["Se", 0.4074, 0.0939, 0.1239], ["W", 0.9082, 0.7606, 0.0618], ["Se", 0.5751, 0.4276, 0.9993], ["Se", 0.576, 0.4289, 0.1237], ["W", 0.9081, 0.2608, 0.0619], ["Se", 0.5752, 0.9276, 0.9991], ["Se", 0.5757, 0.9263, 0.1239], ["O", 0.1502, 0.0234, 0.5877], ["Hf", 0.2701, 0.4754, 0.8008], ["O", 0.8693, 0.8855, 0.7012], ["O", 0.2858, 0.7817, 0.4467], ["Hf", 0.3735, 0.6615, 0.4415], ["O", 0.7368, 0.9682, 0.6382], ["Si", 0.8128, 0.4193, 0.8064], ["O", 0.3212, 0.4686, 0.4075], ["O", 0.8228, 0.5988, 0.3568], ["O", 0.8744, 0.1466, 0.563], ["O", 0.4751, 0.9883, 0.2345], ["O", 0.2455, 0.7488, 0.5452], ["O", 0.6336, 0.3726, 0.6626], ["O", 0.1566, 0.501, 0.7498], ["Hf", 0.8696, 0.0282, 0.3089], ["Hf", 0.3739, 0.929, 0.5715], ["Hf", 0.8064, 0.4542, 0.3984], ["O", 0.0351, 0.1522, 0.6317], ["Si", 0.6758, 0.5285, 0.6518], ["O", 0.696, 0.7761, 0.8147], ["O", 0.8452, 0.9947, 0.4835], ["O", 0.4416, 0.4845, 0.7858], ["O", 0.5501, 0.7898, 0.4891], ["O", 0.6474, 0.0097, 0.4333], ["O", 0.6941, 0.0424, 0.3246], ["Hf", 0.3607, 0.476, 0.6179], ["Hf", 0.694, 0.1388, 0.7557], ["O", 0.2741, 0.6395, 0.37], ["O", 0.293, 0.3538, 0.5532], ["O", 0.9228, 0.8897, 0.3079], ["Hf", 0.579, 0.0795, 0.3792], ["O", 0.4133, 0.8373, 0.8854], ["Si", 0.1335, 0.2577, 0.3058], ["O", 0.0111, 0.1789, 0.267], ["Si", 0.9139, 0.7724, 0.6973], ["O", 0.3887, 0.2577, 0.4865], ["Si", 0.6077, 0.8302, 0.7858], ["O", 0.2342, 0.5027, 0.6566], ["O", 0.7683, 0.5866, 0.5993], ["Si", 0.8604, 0.6659, 0.4678], ["Hf", 0.7501, 0.3885, 0.5372], ["O", 0.4667, 0.1372, 0.6122], ["O", 0.7324, 0.9265, 0.2503], ["O", 0.4483, 0.7296, 0.7986], ["O", 0.1657, 0.038, 0.6819], ["Hf", 0.5461, 0.9004, 0.2766], ["Si", 0.6122, 0.233, 0.6386], ["O", 0.4451, 0.6475, 0.5768], ["Hf", 0.3758, 0.2205, 0.5641], ["O", 0.2629, 0.8947, 0.6328], ["Si", 0.1069, 0.4852, 0.6902], ["O", 0.7401, 0.2708, 0.5996], ["O", 0.2041, 0.4201, 0.3165], ["O", 0.9499, 0.5038, 0.5325], ["O", 0.2308, 0.2006, 0.4168], ["O", 0.0008, 0.7999, 0.6456], ["O", 0.8612, 0.8693, 0.5827], ["Si", 0.8056, 0.7185, 0.565], ["O", 0.9757, 0.3489, 0.6711], ["O", 0.541, 0.5377, 0.6474], ["O", 0.0591, 0.0286, 0.7901], ["O", 0.3265, 0.1951, 0.7697], ["O", 0.7785, 0.6252, 0.694], ["O", 0.0722, 0.2825, 0.4506], ["O", 0.3323, 0.0363, 0.5234], ["O", 0.3068, 0.2755, 0.6382], ["O", 0.6669, 0.2737, 0.3806], ["O", 0.1752, 0.2834, 0.8162], ["O", 0.5042, 0.3038, 0.8631], ["Si", 0.7604, 0.9343, 0.6943], ["Hf", 0.9925, 0.0535, 0.5622], ["O", 0.2574, 0.5838, 0.8557], ["O", 0.965, 0.4389, 0.3864], ["O", 0.0077, 0.7842, 0.7443], ["Hf", 0.9523, 0.7976, 0.3644], ["O", 0.0776, 0.6099, 0.6912], ["Si", 0.5938, 0.2296, 0.8579], ["Si", 0.4083, 0.2963, 0.29], ["Hf", 0.0892, 0.6712, 0.7622], ["O", 0.7542, 0.3436, 0.8609], ["Si", 0.3416, 0.7413, 0.8382], ["O", 0.2453, 0.2128, 0.3003], ["Hf", 0.2709, 0.821, 0.3748], ["O", 0.9139, 0.7265, 0.5229], ["O", 0.4667, 0.7053, 0.2831], ["O", 0.384, 0.0263, 0.406], ["O", 0.6703, 0.6734, 0.5315], ["Hf", 0.1097, 0.6379, 0.497], ["Si", 0.1776, 0.1785, 0.7754], ["O", 0.8077, 0.7485, 0.4342], ["O", 0.5545, 0.1084, 0.898], ["O", 0.8249, 0.0901, 0.7164], ["O", 0.0795, 0.9449, 0.4196], ["Hf", 0.8452, 0.1761, 0.64], ["Si", 0.1645, 0.1763, 0.6679], ["Si", 0.5262, 0.6646, 0.5271], ["O", 0.4306, 0.546, 0.4877], ["O", 0.1527, 0.2362, 0.7211], ["O", 0.5652, 0.1727, 0.7999], ["Hf", 0.2738, 0.0721, 0.4531], ["O", 0.564, 0.9856, 0.5538], ["O", 0.4706, 0.4392, 0.3195], ["Hf", 0.0209, 0.091, 0.43], ["O", 0.624, 0.8307, 0.7247], ["Si", 0.1474, 0.9338, 0.6369], ["O", 0.0382, 0.2027, 0.3582], ["O", 0.698, 0.4427, 0.7801], ["O", 0.2518, 0.7811, 0.8028], ["O", 0.8395, 0.3134, 0.774], ["O", 0.4696, 0.1977, 0.3051], ["O", 0.1797, 0.5272, 0.4655], ["O", 0.9914, 0.6699, 0.4413], ["O", 0.1113, 0.7938, 0.3413], ["O", 0.7272, 0.2446, 0.4925], ["Hf", 0.7201, 0.0759, 0.5116], ["Hf", 0.2756, 0.3453, 0.4754], ["Hf", 0.1175, 0.4123, 0.3923], ["O", 0.5671, 0.357, 0.5592], ["O", 0.9556, 0.5565, 0.8109], ["O", 0.6509, 0.9837, 0.8002], ["Hf", 0.7027, 0.855, 0.4324], ["O", 0.6517, 0.156, 0.6811], ["O", 0.5376, 0.7181, 0.3905], ["Hf", 0.4987, 0.3516, 0.7926], ["O", 0.1155, 0.11, 0.5005], ["O", 0.8494, 0.9687, 0.3846], ["O", 0.4208, 0.3192, 0.2298], ["O", 0.7511, 0.5023, 0.468], ["O", 0.4407, 0.9125, 0.3354], ["Hf", 0.409, 0.5692, 0.3363], ["H", 0.4449, 0.9924, 0.2013], ["H", 0.5071, 0.3782, 0.2147], ["H", 0.7444, 0.8658, 0.2286], ["H", 0.4595, 0.1377, 0.2775], ["H", 0.4724, 0.9346, 0.8819], ["H", 0.7913, 0.8392, 0.818], ["H", 0.0543, 0.9513, 0.7731], ["H", 0.491, 0.1011, 0.9236]]}, "definitions": "The barrier for holes is the channel's valence edge less the insulator's, and that for electrons is the insulator's conduction edge less the channel's. By our own rule, the glass's valence edge passes over one filled level for every 20 anions, which in oxides usually puts it 0.2 to 0.7 eV under the highest, and with nitrogen can put it further. Its conduction edge passes over up to as many empty levels that are spread over fewer than ten atoms.", "run_times": ["r²SCAN and HSE06 on the channel in our DFT code, 2 runs (3 to 12 atoms): 24 to 45 s each on 16 vCPUs (AMD EPYC, Intel Xeon).", "melt, quench and vibrations of the glass with PET-MAD, 6 runs (105 atoms): 1,187 to 1,259 s each on 4 vCPUs (Intel Xeon).", "r²SCAN relaxation of the glass in our DFT code, 6 runs (105 atoms): 178 to 429 s each on 16 vCPUs (AMD EPYC, Intel Xeon).", "levels of the glass in our DFT code, once with HSE06 and twice with dielectric-dependent PBE0, 6 runs (105 atoms): 356 to 573 s each on 16 vCPUs (AMD EPYC, Intel Xeon).", "melt and quench of the film with PET-MAD, 16 runs (138 atoms): 2,014 to 2,903 s each on 4 vCPUs (AMD EPYC).", "relaxation of the sheet on the film with PET-MAD and D3, 16 runs (174 atoms): 457 to 804 s each on 4 vCPUs (AMD EPYC).", "r²SCAN+rVV10 relaxation of the stack in our DFT code, 16 runs (174 atoms): 129 to 276 s each on 16 vCPUs (AMD EPYC, Intel Xeon)."]}